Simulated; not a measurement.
{"formula": "V4CrRu3", "space_group": "Pmmm", "property": "Bader charges", "method": {"name": "r²SCAN, with Bader's analysis of the density", "program": "our DFT code", "known_error": "In our tests on over 100 crystals, our DFT code's and VASP's mean charges of an element differed by 0.01 e in the median, and by about 0.3 e at most, in perchlorates, where our DFT code's match a calculation with all the electrons."}, "notes": ["Sites are numbered by element in the order of the structure's list, and are given only where an element's atoms differ by 0.05 e or more.", "A Bader charge is not an oxidation state: in a salt it's usually smaller, and in an alloy it also counts how the atoms share the space.", "Our own script averages the atoms' charges, and gives any maximum of the density on a bond between two like atoms of a non-metal or metalloid to those atoms.", "Electrons between the atoms, as in an electride, count as an atom's unless the density has a maximum there.", "The remaining notes are on the crystal's structure and ground state.", "r²SCAN puts the magnetic metals Cr, Fe and Co too low in energy beside many of their compounds, so one that has been made can seem unstable, most of all where that element is among its competing phases.", "r²SCAN can give a metal moments that are too large, or that the real one lacks, and can choose the wrong order."], "structure": {"cell": {"a": 2.972, "b": 4.218, "c": 8.427}, "sites": [["V", "1a", 0, 0, 0], ["V", "1c", 0, 0, 0.5], ["V", "2r", 0, 0.5, 0.2409], ["Cr", "1f", 0.5, 0.5, 0], ["Ru", "1h", 0.5, 0.5, 0.5], ["Ru", "2s", 0.5, 0, 0.252]], "relaxed_in": "r²SCAN", "starting_structure": "a calculated one from the Alexandria database"}, "values": {"mean_charges_e": {"V": 0.96, "Cr": -0.15, "Ru": -1.23}, "charges_of_unlike_sites_e": {"V1": 0.85, "V2": 1.13, "V3": 0.93, "Ru1": -1.08, "Ru2": -1.31}, "mean_basin_volumes_Å3": {"V": 9.8, "Cr": 12.9, "Ru": 17.9}}, "ground_state": {"method": "r²SCAN", "program": "our DFT code", "energy_above_hull_meV_per_atom": 11, "magnetic_order": "ferrimagnetic"}, "run_times": {"this_property": ["Our DFT code, r²SCAN single point with Bader charges (8 atoms, 840 k-points, spin-polarised): 36 s on 16 vCPUs (AMD EPYC)."]}}